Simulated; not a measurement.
{"material": "amorphous Si₆₀La₂₆Al₁₄ oxide", "family": "silicate glasses and oxynitrides", "design": {"base": "Si", "second": "La", "second_percent": 26, "third": "Al", "third_percent": 14, "fourth": null, "fourth_percent": 0, "nitrogen": 0}, "nominal_atomic_percent": {"Al": 5.0, "La": 9.29, "O": 64.29, "Si": 21.43}, "method": "One cell of this glass, which learned potentials quenched from the melt and DFT then relaxed. One cell's values scatter about the glass's. Springs kept the hot anions from pairing. So fast a quench leaves more disorder than a real glass has, and the composition may really crystallise or unmix. VASP then calculated the cells in r²SCAN+rVV10 at one k-point, without spin. A learned potential proposes how the ions follow a strain or a field, and directions in which it slides are pinned. That can leave one cell's modulus a fifth too high. The moduli are Voigt's averages, an upper bound. Neighbours are counted within 1.32 times the cation's usual distance to its three nearest anions, and their means are over the cations. The mean bond length averages each kind of bond's median. The formation energy is from the elements' crystals and molecules, with no correction. The electrons' responses are plain r²SCAN's. The spectrum is of independent electrons on a finer mesh, with the empty bands raised by HSE06's shift. Tauc's line is fitted where α is 30,000 to 200,000 per cm, and no gap is given where it ends well below the cells' lowest transitions. The index is at 633 nm, from ε∞ in a finite field, with that spectrum's dispersion.", "check_against_measurements": {"summary": "Against measurements on dense films and bulk glasses of oxides and oxynitrides, this method's mean error, and its root-mean-square error in a change, were: density 1% low and 5% (45 cases); Young's modulus 18% low and 21% (29 cases); index 1% high and 3% (34 cases); dielectric constant κ 3% low and 37% (76 cases); Tauc gap 13% low and 23% (31 cases, and 1 with no value). Over amorphous materials of all sorts, they were 1% high and 2% for 50 bond lengths, and 1% high and 13% for 53 coordination numbers. No formation energy or thermal conductivity was compared.", "properties": {"density": {"bar": "met", "least_change_taken_as_resolved": "12%"}, "Young's modulus": {"bar": "missed, with an error in a change of 21% (23% among films), against a bar of 11% and 64% for predicting no change", "least_change_taken_as_resolved": "26%"}, "refractive index": {"bar": "missed, with an error in a change of 4.1% among films, against a bar of 3.5% and 19% for predicting no change", "least_change_taken_as_resolved": "7%"}, "dielectric constant κ": {"bar": "missed, with an error in a change of 37% (45% among films), against a bar of 15% and 90% for predicting no change", "least_change_taken_as_resolved": "57%"}, "Tauc gap": {"bar": "missed, with an error in a change of 23%, against a bar of 9% and 39% for predicting no change", "least_change_taken_as_resolved": "26%"}, "mean bond length": {"bar": "missed, with an error in a change of 2.7% among films, against a bar of 2% and 22% for predicting no change", "least_change_taken_as_resolved": "4%"}, "mean coordination number": {"bar": "missed, with an error in a change of 13% (15% among films), against a bar of 10% and 69% for predicting no change", "least_change_taken_as_resolved": "17%"}}}, "atoms_in_the_cell": {"Al": 5, "La": 9, "O": 63, "Si": 21}, "density_g_per_cm3": 3.7, "youngs_modulus_gpa": 77.731, "mean_coordination": 4.886, "mean_bond_length_angstrom": 1.986, "formation_energy_ev_per_atom": -3.206, "static_dielectric_constant": 9.276, "refractive_index": 1.685, "tauc_gap_ev": 6.408, "bulk_modulus_gpa": 51.293, "shear_modulus_gpa": 31.157, "electronic_dielectric_constant": 2.799, "hse06_gap_between_levels_at_gamma_ev": 6.081, "failures": [], "structure_from_the_learned_potential": {"cubic_cell_side_angstrom": 11.019, "positions_angstrom": {"Al": [[0.522, 9.493, 0.271], [6.632, 3.734, 1.451], [3.94, 8.494, 3.83], [3.033, 2.241, 6.708], [6.378, 8.144, 9.827]], "La": [[7.302, 1.752, 7.718], [0.377, 7.439, 5.828], [3.995, 8.93, 0.573], [6.803, 6.871, 2.18], [4.008, 9.944, 7.534], [10.753, 3.959, 8.708], [8.1, 10.687, 10.903], [4.599, 4.76, 4.506], [9.518, 7.142, 9.801]], "O": [[2.246, 0.647, 6.729], [9.555, 6.694, 1.494], [10.808, 5.081, 10.898], [0.464, 6.455, 8.212], [10.809, 1.595, 5.963], [0.499, 8.548, 9.738], [3.778, 1.174, 10.544], [2.128, 1.821, 1.538], [10.707, 4.269, 5.454], [6.219, 4.019, 8.835], [9.194, 10.734, 4.394], [9.131, 2.619, 4.176], [4.762, 4.714, 6.68], [8.063, 2.78, 1.707], [8.224, 10.732, 7.307], [10.904, 7.465, 3.373], [1.554, 8.27, 1.299], [1.161, 5.819, 2.021], [8.282, 0.037, 2.006], [7.932, 8.955, 9.136], [6.155, 4.741, 2.788], [9.896, 8.832, 0.683], [4.737, 7.241, 7.685], [3.806, 5.044, 9.043], [10.646, 2.122, 2.051], [5.117, 9.425, 9.468], [10.801, 9.716, 2.699], [6.019, 6.555, 5.124], [1.974, 5.544, 5.058], [9.419, 8.184, 7.116], [7.149, 6.614, 9.206], [1.501, 3.217, 3.793], [8.993, 3.158, 6.934], [6.488, 2.609, 5.705], [4.134, 2.547, 8.046], [4.986, 7.009, 10.397], [4.441, 8.557, 5.527], [2.313, 7.832, 3.823], [1.246, 1.715, 9.95], [5.208, 0.416, 6.296], [3.999, 10.085, 3.054], [1.753, 3.405, 6.597], [8.509, 8.55, 3.051], [8.754, 4.766, 9.211], [0.187, 0.045, 8.093], [10.537, 10.891, 10.647], [6.74, 8.58, 6.811], [0.379, 10.103, 5.515], [6.533, 9.993, 3.578], [1.822, 8.532, 7.332], [6.823, 8.547, 0.485], [2.754, 7.423, 9.467], [7.036, 4.984, 0.235], [6.431, 1.169, 10.037], [5.326, 2.772, 0.886], [5.464, 0.114, 1.236], [2.027, 10.507, 0.202], [3.897, 2.443, 5.204], [5.469, 1.309, 3.625], [4.664, 7.574, 2.52], [9.715, 1.919, 9.26], [0.915, 0.706, 3.704], [9.941, 4.472, 2.501]], "Si": [[5.327, 1.637, 5.228], [2.266, 1.09, 0.082], [10.899, 0.87, 9.466], [5.585, 7.584, 6.247], [10.668, 5.438, 1.436], [1.377, 7.74, 8.671], [9.815, 2.879, 5.613], [5.281, 1.397, 0.116], [4.12, 6.62, 9.099], [9.911, 8.256, 2.235], [10.799, 10.615, 4.031], [0.644, 0.353, 6.578], [9.358, 2.963, 2.595], [1.078, 2.012, 2.769], [4.719, 4.052, 8.109], [1.378, 7.328, 2.61], [8.129, 10.165, 3.29], [1.301, 4.113, 5.186], [8.159, 9.145, 7.476], [7.221, 5.052, 9.641], [5.366, 10.926, 2.878]]}}, "structure_relaxed_by_dft": {"cubic_cell_side_angstrom": 11.021, "positions_angstrom": {"Al": [[0.528, 9.512, 0.304], [6.747, 3.704, 1.308], [4.002, 8.384, 3.835], [2.97, 2.297, 6.741], [6.365, 8.253, 9.827]], "La": [[7.142, 1.721, 7.687], [0.356, 7.454, 5.849], [3.962, 8.937, 0.617], [6.883, 6.866, 1.951], [3.994, 9.902, 7.499], [10.773, 3.974, 8.69], [8.157, 10.782, 10.978], [5.05, 4.591, 4.554], [9.532, 7.243, 9.707]], "O": [[2.236, 0.672, 6.793], [9.562, 6.702, 1.478], [10.759, 5.07, 10.848], [0.478, 6.498, 8.242], [10.796, 1.543, 5.934], [0.545, 8.602, 9.758], [3.783, 1.173, 10.569], [2.178, 1.885, 1.567], [10.572, 4.175, 5.487], [6.242, 4.128, 8.629], [9.248, 10.654, 4.449], [9.101, 2.52, 4.099], [4.424, 4.762, 6.682], [8.128, 2.679, 1.55], [8.198, 10.79, 7.253], [10.921, 7.476, 3.367], [1.545, 8.244, 1.297], [1.118, 5.779, 1.994], [8.309, 0.058, 2.094], [7.904, 9.078, 9.16], [6.421, 4.733, 2.675], [9.893, 8.852, 0.677], [4.768, 7.212, 7.784], [3.864, 5.038, 9.192], [10.699, 2.106, 2.022], [5.027, 9.442, 9.464], [10.826, 9.726, 2.686], [6.202, 6.429, 5.36], [1.655, 5.644, 5.16], [9.39, 8.229, 7.2], [7.131, 6.718, 9.201], [1.435, 3.259, 3.835], [8.837, 2.972, 6.865], [6.294, 2.735, 5.597], [4.132, 2.571, 8.052], [5.028, 7.056, 10.494], [4.486, 8.414, 5.536], [2.38, 7.739, 3.772], [1.275, 1.714, 9.963], [5.247, 0.432, 6.295], [4.036, 9.997, 3.073], [1.66, 3.436, 6.648], [8.509, 8.534, 3.036], [8.783, 4.919, 8.967], [0.157, 0.047, 8.111], [10.563, 10.917, 10.673], [6.699, 8.63, 6.884], [0.448, 10.091, 5.519], [6.554, 10.016, 3.646], [1.878, 8.55, 7.374], [6.83, 8.673, 0.469], [2.766, 7.401, 9.545], [7.119, 4.911, 0.057], [6.428, 1.169, 10.039], [5.359, 2.777, 0.885], [5.468, 0.108, 1.254], [2.023, 10.539, 0.299], [3.765, 2.384, 5.193], [5.385, 1.287, 3.611], [4.783, 7.521, 2.528], [9.74, 1.962, 9.293], [0.957, 0.707, 3.7], [9.884, 4.437, 2.442]], "Si": [[5.204, 1.619, 5.199], [2.276, 1.115, 0.124], [10.912, 0.892, 9.484], [5.629, 7.519, 6.351], [10.631, 5.413, 1.392], [1.419, 7.76, 8.709], [9.726, 2.764, 5.578], [5.284, 1.386, 0.133], [4.153, 6.624, 9.208], [9.929, 8.264, 2.229], [10.852, 10.608, 4.036], [0.643, 0.34, 6.599], [9.366, 2.898, 2.525], [1.106, 2.041, 2.794], [4.653, 4.106, 8.098], [1.381, 7.276, 2.603], [8.152, 10.143, 3.344], [1.171, 4.136, 5.229], [8.131, 9.216, 7.501], [7.262, 5.119, 9.474], [5.376, 10.887, 2.893]]}}, "run_times": ["melt and quench on the learned potential PET-MAD-S 1.6 (with VASP's single points, to correct its pressure), 6 runs (98 atoms): 7,410 to 9,268 s each on 4 vCPUs (AMD EPYC).", "r²SCAN+rVV10 relaxation in VASP, 6 runs (98 atoms): 328 to 993 s each on 16 vCPUs (AMD EPYC, Intel Xeon).", "r²SCAN response to a field in VASP, 4 runs (98 atoms): 1,508 to 2,948 s each on 16 vCPUs (AMD EPYC).", "r²SCAN+rVV10 force constants in VASP, 4 runs (98 atoms): 597 to 843 s each on 16 vCPUs (AMD EPYC).", "r²SCAN+rVV10 elastic constants in VASP, 6 runs (98 atoms): 956 to 1,420 s each on 16 vCPUs (AMD EPYC, Intel Xeon).", "HSE06 levels in VASP, 4 runs (98 atoms): 192 to 296 s each on 16 vCPUs (AMD EPYC).", "r²SCAN optical spectrum in VASP, 4 runs (98 atoms): 544 to 1,202 s each on 16 vCPUs (AMD EPYC, Intel Xeon)."]}